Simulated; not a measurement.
{"formula": "Sc3Cu", "space_group": "Pnma", "property": "Bader charges", "method": {"name": "r²SCAN, with Bader's analysis of the density", "program": "our DFT code", "known_error": "In our tests on over 100 crystals, our DFT code's and VASP's mean charges of an element differed by 0.01 e in the median, and by about 0.3 e at most, in perchlorates, where our DFT code's match a calculation with all the electrons."}, "notes": ["A Bader charge is not an oxidation state: in a salt it's usually smaller, and in an alloy it also counts how the atoms share the space.", "Our own script averages the atoms' charges, and gives any maximum of the density on a bond between two like atoms of a non-metal or metalloid to those atoms.", "Electrons between the atoms, as in an electride, count as an atom's unless the density has a maximum there."], "structure": {"cell": {"a": 6.253, "b": 8.831, "c": 6.062}, "sites": [["Sc", "4c", 0.0163, 0.25, 0.1123], ["Sc", "8d", 0.2118, 0.0566, 0.7089], ["Cu", "4c", 0.4441, 0.25, 0.9736]], "relaxed_in": "r²SCAN", "starting_structure": "a calculated one from the Alexandria database"}, "values": {"mean_charges_e": {"Sc": 1.13, "Cu": -2.83}, "mean_basin_volumes_Å3": {"Sc": 15.2, "Cu": 33.5}, "electrons_outside_the_atoms_per_formula_unit": 0.56}, "ground_state": {"method": "r²SCAN", "program": "our DFT code", "energy_above_hull_meV_per_atom": 20, "magnetic_order": "none"}, "notes_on_the_results": {"notes": ["The density has maxima away from the nuclei, whose 0.56 electrons per formula unit belong to no atom.", "The basins leave out 5% of the cell, where the density is under 0.001 electrons per bohr³ or belongs to no atom."]}, "run_times": {"this_property": ["Our DFT code, r²SCAN single point with Bader charges (16 atoms, 280 k-points): 27 s on 16 vCPUs (AMD EPYC)."]}}